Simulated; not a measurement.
{"formula": "Cu2NiF9", "space_group": "C2", "property": "piezoelectric response", "method": {"name": "r²SCAN+U (U = 2.4 eV on Ni), from the Berry phases and stresses of strained cells, the Born charges and the vibrations at Γ, at 0 K, with those charges from Berry phases, and with the electronic permittivity in PBEsol+U (U = 7 eV on Cu and 6.2 eV on Ni), in its magnetic order", "program": "dft", "known_error": "In our tests of r²SCAN on three crystals like wurtzite, d₃₃ was 2 to 20% from the measured one, and a soft crystal's coefficients, or those whose electrons' and atoms' parts largely cancel, can be much further off; none of those tests was on a magnet."}, "notes": ["The coefficients are the independent ones of one domain, in Voigt's notation, with x along a and y in the plane of a and b. e is for a held strain, and d for a free crystal. Both change sign in the inverted crystal.", "The remaining notes are on the crystal's structure and ground state.", "The crystal's structure is within 0.1 Å of space group P321.", "r²SCAN+U can choose the wrong magnetic order, or give one to a crystal that really has none.", "With a U, an order of the d orbitals can distort a crystal far more than it really does."], "caution": "Some of these results are doubtful; see the notes after them.", "structure": {"cell": {"a": 9.141, "b": 5.261, "c": 6.495, "beta": 90.28}, "sites": [["Cu", "4c", 0.1671, 0, 0.665], ["Ni", "2a", 0, 0.4992, 0], ["F", "2b", 0, 0.9777, 0.5], ["F", "4c", 0.0801, 0.2425, 0.8347], ["F", "4c", 0.0934, 0.7423, 0.8323], ["F", "4c", 0.1633, 0.5143, 0.1708], ["F", "4c", 0.2379, 0.2637, 0.5012]], "relaxed_in": "r²SCAN+U (U = 2.4 eV on Ni)", "starting_structure": "a calculated one, made by putting other elements into a structure from the Materials Project or the Crystallography Open Database and relaxing it with the learned potential PET-OMat"}, "values": {"largest_longitudinal_e_C_per_m2": null, "largest_longitudinal_d_pC_per_N": null, "largest_shear_d_pC_per_N": null, "size_of_hydrostatic_d_pC_per_N": null, "largest_longitudinal_g_mV_m_per_N": null, "largest_thickness_coupling_k2_percent": null, "largest_shear_thickness_coupling_k2_percent": null, "largest_clamped_film_e31f_C_per_m2": null, "largest_harvesting_figure_GPa": null, "e_C_per_m2": null, "d_pC_per_N": null}, "ground_state": {"method": "r²SCAN+U", "program": "dft", "energy_above_hull_meV_per_atom": 58, "magnetic_order": "antiferromagnetic"}, "notes_on_the_results": {"notes": ["Perturbation theory here doesn't take r²SCAN with spin, so the electronic permittivity, on which k² and g rest in part, is PBEsol+U's. HSE06 gave no electronic permittivity. In HSE06 the crystal doesn't keep its magnetic order. So PBEsol stood in for HSE06, with a U of 7 eV on Cu and 6.2 eV on Ni. In our tests PBEsol+U's value was 8 to 34% above HSE06's in seven magnets, and 81% in one with a narrow gap, so it doesn't compare well with another crystal's in HSE06.", "The numbers that follow are only as calculated, and are too unsure to count as results. A small error in the forces would change the coefficients e by more than a quarter, mostly through the vibration at 40 cm⁻¹. That vibration's kinetic energy is 100% F.", "Piezoelectric stress coefficients, with x along a and y in the plane of a and b: e₁₄ = −0.19, e₁₆ = 0.19, e₂₁ = 0.71, e₂₂ = 0.50, e₂₃ = 0.24, e₂₅ = 0.13, e₃₄ = 0.00 and e₃₆ = 0.02 C/m². Strain coefficients, for a free crystal, as calculated but too unsure to count: d₁₄ = −1.6, d₁₆ = 3.1, d₂₁ = 10.7, d₂₂ = 9.9, d₂₃ = −7.2, d₂₅ = 2.1, d₃₄ = 0.2 and d₃₆ = 0.6 pC/N.", "Elastic constants, with the atoms free and no field: C₁₁ = 107, C₁₂ = −5.2, C₁₃ = 63.0, C₂₂ = 112, C₂₃ = 64.6, C₃₃ = 148, C₄₄ = 69.5, C₅₅ = 90.4, C₆₆ = 49.3, C₁₅ = 34.4, C₂₅ = −44.1, C₃₅ = −2.4 and C₄₆ = −25.6 GPa.", "The longitudinal e is largest in size along (x, y, z) = (0.62, 0.78, 0.00), at +0.57 C/m². Of that, 0.00 comes from the electrons with the atoms held, and +0.57 from the atoms' shifts, to which the vibration at 40 cm⁻¹ (100% F, by kinetic energy) gives +0.48.", "The coupling k² of a plate's longitudinal thickness vibration is too unsure to count as a result, since a strain or a vibration is so soft that a small error in its stiffness would change it by more than a quarter. A shear thickness vibration's k² is too unsure to count as a result, since a small error in the forces would change it by more than a quarter.", "A clamped film's transverse coefficient e₃₁,f is too unsure to count as a result, since a small error in the forces would change it by more than a quarter.", "The strain coefficients d are too unsure to count one by one, since together they would change by more than a quarter with C₁₁, C₂₂, … C₆₆ each 1 GPa stiffer and the vibrations stiffer by their likely error. Most of that change comes from the vibrations, the lowest of which is at 40 cm⁻¹. So stiffened, the largest longitudinal d would be 3.6 pC/N, a plate's largest voltage coefficient g would be 38.5 mV m/N and the largest shear coefficient would be 6.8 pC/N. The hydrostatic coefficient is too unsure to count as a result, since a small error in the forces would change it by more than a quarter. The least principal strain coefficient for a field along the polar axis is too unsure to count as a result, since a small error in the forces would change it by more than a quarter.", "Those oversensitive figures came out as follows: the longitudinal k² 3.5%, the shear k² 2.4%, e₃₁,f 0.85 C/m², e₃₁,f²/ε 7.5 GPa, the largest longitudinal d 9.9 pC/N, a plate's largest g 93.9 mV m/N, the largest shear coefficient 18.0 pC/N, the hydrostatic coefficient 13.4 pC/N and the least principal strain coefficient −7.3 pC/N.", "For comparison, the crystal was relaxed again and calculated wholly in PBEsol, with a U of 7 eV on Cu and 6.2 eV on Ni. Its volume there is 5.5% smaller. Its gap on the k-mesh is then 1.17 eV. That gives a largest longitudinal e of 0.59 C/m² and d of 8.7 pC/N. That relaxation, and any run in PBEsol with phonons or Berry phases, count in this record's times, but not in its values.", "The remaining notes are on the crystal's structure and ground state.", "The crystal's relaxation began in space group P321 with 12 atoms in the primitive cell, and didn't keep that symmetry.", "The crystal has moments on Cu, which has no U, and in our tests on such compounds the gap in r²SCAN+U was typically a third of HSE06's."]}, "run_times": {"this_property": ["r²SCAN+U finite-difference Γ-point phonons with their ground state (24 atoms, 50 k-points, spin-polarised): 3.8 h on 16 vCPUs (Intel Xeon).", "r²SCAN+U single point with Berry-phase polarisation, 46 runs (24 atoms, spin-polarised): from 13 s to 2.9 min (both of those: 108 k-points) on 16 vCPUs, summing to 64 min.", "HSE06 single point (24 atoms, 16 k-points, spin-polarised): 24 min on 16 vCPUs (Intel Xeon).", "PBEsol+U single point, 6 runs (24 atoms, spin-polarised): from 13 s (24 k-points, light settings) to 27 s (30 k-points) on 4 vCPUs, summing to 2.1 min.", "PBEsol+U single point (24 atoms, 120 k-points, spin-polarised): 22 s on 16 vCPUs (Intel Xeon).", "PBEsol+U search for the lowest filling of the orbitals, 3 runs (24 atoms, 9 k-points, spin-polarised, light settings): 14 to 81 s each on 4 vCPUs, summing to 1.9 min.", "PBEsol+U single point with band energies, 4 runs (24 atoms, 120 k-points, spin-polarised): from 23 s (bands at 10 k-points) to 49 s (bands at 77 k-points) on 16 vCPUs, summing to 2.3 min.", "PBEsol+U DFPT permittivity and Born charges with their ground state (24 atoms, 72 k-points, 256-point k-mesh for the field's response in a reduced basis, spin-polarised): 9.4 min on 32 vCPUs (Intel Xeon).", "PBEsol+U relaxation, 2 runs (24 atoms, spin-polarised): 27 s (120 k-points, 2 steps) and 51 s (72 k-points, 12 steps) on 16 vCPUs (AMD EPYC).", "PBEsol+U DFPT Γ-point phonons, permittivity and Born charges with their ground state (24 atoms, 72 k-points, 96-point k-mesh for the field's response in a reduced basis, spin-polarised): 2.2 h on 16 vCPUs (AMD EPYC).", "PBEsol+U single point with Berry-phase polarisation, 9 runs (24 atoms, 147 k-points, spin-polarised): 17 to 74 s each on 16 vCPUs, summing to 6.8 min.", "Together these used 127 vCPU-hours."]}}